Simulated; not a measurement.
{"formula": "Nb5Si3", "space_group": "I4/mcm", "property": "orbital make-up of the electronic states", "method": {"name": "r²SCAN, with Löwdin's projections of the states", "program": "our DFT code", "known_error": "In our tests on 61 crystals, our DFT code and VASP agreed within 0.05 eV on a centre and 1 point on a share nine times in ten, but another choice of orbitals often changes a share by 10 to 60% of itself, and typically moves a centre by 0.1 eV, or by 0.3 for an early metal's d and 0.7 for a metal's p."}, "notes": ["Our DFT code projects the states on free atoms' orbitals, made orthogonal by Löwdin's method, and our own script averages over energy, so counts and shares are approximate.", "A shell's centre is the mean energy of the middle 80% of its filled states, over all its element's atoms, and its marks are the means around their 10% and 90% points. Its count includes its share of the bonds, so a formally empty shell has one too.", "Energies are from the Fermi level, and states are counted down to −17 eV. A shell may have gaps between its marks, so its centre is a mean and needn't be a level. Weight in a distant band can pull a mark far out, and the centre too.", "Densities of states are of both spins, and are converged to about 5%, except beside narrow peaks and in dips. Those at the Fermi level are averaged over about 0.1 eV, so beside a steep edge they take in its tail.", "The rest of the states lies in shells that aren't named, such as most elements' outer s, or in no orbital, as between the atoms. Most metals' empty p shells aren't projected on, so their neighbours' counts and shares take in part of that weight.", "The remaining notes are on the crystal's structure and ground state.", "A real form can lie above another if it is made at high pressure or temperature. DFT can also misrank two forms, as r²SCAN puts rutile above anatase, and hcp Co above bcc."], "caution": "The crystal's structure or ground state is in some doubt; see the notes after the results.", "structure": {"cell": {"a": 10.05, "c": 5.064}, "sites": [["Nb", "4b", 0, 0.5, 0.25], ["Nb", "16k", 0.0761, 0.2189, 0], ["Si", "4a", 0, 0, 0.25], ["Si", "8h", 0.1645, 0.6645, 0]], "relaxed_in": "r²SCAN", "starting_structure": "a measured one from the Crystallography Open Database"}, "values": {"filled_shells": {"Nb 4d": {"electrons_per_atom": 4.3, "centre_eV": -2.42, "lower_mark_eV": -5.8, "upper_mark_eV": -0.6}, "Si 3p": {"electrons_per_atom": 2.8, "centre_eV": -3.61, "lower_mark_eV": -6.0, "upper_mark_eV": -1.7}}, "states_at_the_fermi_level_per_eV_per_atom": 0.47, "mean_states_per_eV_per_atom_in_ranges_from_the_fermi_level": {"−1.5 to 0 eV": 0.67, "−0.3 to 0 eV": 0.5, "0 to 0.3 eV": 0.51, "0 to 1.5 eV": 0.55}, "shares_at_the_fermi_level_percent": {"Nb 4d": 82, "Si 3p": 9, "the rest": 9}, "states_at_the_fermi_level_per_eV_per_atom_of_its_element": {"Nb 4d": 0.61, "Si 3p": 0.12}}, "ground_state": {"method": "r²SCAN", "program": "our DFT code", "energy_above_hull_meV_per_atom": 44, "magnetic_order": "none"}, "notes_on_the_results": {"notes": ["Within 1.5 eV of the Fermi level the density of states, per eV and atom and averaged over about 0.1 eV, is highest (1.05) at −1.45 eV. It stays above half of that from −1.93 to −0.23 eV. Within 1.5 eV of the Fermi level it is lowest (0.44) at +1.10 eV.", "The remaining notes are on the crystal's structure and ground state.", "The crystal lies 44 meV per atom above another structure of this formula, a measured one (COD 1528784) in space group I4/mcm too but with its atoms arranged differently."]}, "run_times": {"this_property": ["Our DFT code, r²SCAN single point with density of states (16 atoms, 8×8×8 k-mesh, 15×15×15 k-mesh for the density of states): 41 s on 16 vCPUs (AMD EPYC)."]}}